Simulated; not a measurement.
{"formula": "FePd6Pt5", "space_group": "Immm", "property": "relaxed structure and formation energy", "method": {"name": "r²SCAN", "program": "dft", "known_error": "On magnetic metals in our tests, it missed measured formation enthalpies by 0.08 eV per atom and volumes by 2% on average. Its competing phases and elements may have used any of our builds. Put on one zero, their energies agreed within 0.13 meV per atom in nine of ten, but about one magnetic run in fifty ended in another state."}, "notes": ["A learned potential took the relaxation's first steps, and DFT finished it. No distortion of lower symmetry was looked for, except any that an order of spins or orbitals brings, so the crystal may be unstable against one.", "The values with spin–orbit coupling rest on a further run, with no atom moved and the spins started along c. All the others leave it out.", "The hull is built from a list of measured and predicted phases of these elements, in the same method. Most of those were relaxed by a learned potential and then loosely by DFT, which in a few left the potential's cell as it was.", "In our tests the cohesive energies of 22 transition metals missed by 0.4 eV per atom on average, and a compound carries its elements' errors in proportion.", "The states at the Fermi level are averaged over about 0.1 eV.", "A label such as Pd1 counts that element's sites, in the structure's order.", "The formation energy is relative to ferromagnetic bcc Fe, fcc Pd (ferromagnetic in r²SCAN, unlike the real metal; the moments lower that metal by about 10 meV per Pd atom) and fcc Pt.", "Our list of phases has no other structure of this formula, so none was compared.", "r²SCAN puts the magnetic metals Cr, Fe and Co too low in energy beside many of their compounds, so one that has been made can seem unstable, most of all where that element is among its competing phases. In our tests, the formation energies of CoSb, Co₂P, Zr₂Co, HfCo₂, FeGe, FeSi and Cr₃Si lay about 0.1 to 0.2 eV per atom above measured ones, but those of Pt's alloys with Cr or Fe (CrPt₃, FePt, FePt₃ and Fe₃Pt) lay about as far below.", "r²SCAN can give a metal moments that are too large, or that the real one lacks, and can choose the wrong order."], "values": {"formation_energy_eV_per_atom": -0.105, "energy_above_hull_meV_per_atom": 23, "cohesive_energy_eV_per_atom": 4.91, "band_gap_eV": 0.0, "states_at_fermi_level_per_eV_per_atom": 1.0, "unenhanced_sommerfeld_coefficient_mJ_per_K2_per_mol_of_atoms": 2.36, "density_g_per_cm3": 15.52, "volume_Å3_per_atom": 14.89, "magnetic_order": "ferromagnetic", "kind_of_order_is_decided_in_this_method": true, "net_moment_μB_per_formula_unit": 6.73, "formation_energy_with_spin_orbit_eV_per_atom": -0.103, "band_gap_with_spin_orbit_eV": 0.0, "states_at_fermi_level_with_spin_orbit_per_eV_per_atom": 1.07, "dimensions_of_bonding": 3, "is_polar": false, "nearest_neighbours_Å": {"Pd–Pt": 2.69, "Fe–Pd": 2.7, "Pt–Pt": 2.71}, "neighbours": {"Fe": "8 Pd (4 at 2.70 and 4 at 2.74 Å) and 4 Pt at 2.73 Å [cuboctahedron]", "Pd1": "6 Pt (2 at 2.69, 2 at 2.79 and 2 at 2.82 Å), 2 Fe at 2.70 Å and 4 Pd at 2.75 Å [cuboctahedron]", "Pd2": "7 Pt (2 at 2.73, 4 at 2.79 and 1 at 2.82 Å), 1 Fe at 2.74 Å and 4 Pd (2 at 2.75 and 2 at 2.76 Å) [cuboctahedron]", "Pt1": "4 Pt at 2.71 Å and 8 Pd (4 at 2.79 and 4 at 2.82 Å) [cuboctahedron]", "Pt2": "4 Pt (2 at 2.71 and 2 at 2.81 Å) and 8 Pd at 2.79 Å [cuboctahedron]", "Pt3": "8 Pd (2 at 2.69, 4 at 2.73 and 2 at 2.82 Å), 2 Fe at 2.73 Å and 2 Pt at 2.81 Å [cuboctahedron]"}, "shortest_distances_of_other_pairs_Å": {"Fe–Fe": 3.88}, "lowest_mixture_of_other_formulas": [{"formula": "FePd2Pt5", "space_group": "I4/mmm", "share_of_atoms": 0.56, "formation_energy_eV_per_atom": -0.191, "structure_is_from": "Alexandria"}, {"formula": "Pd7Pt", "space_group": "Fm-3m", "share_of_atoms": 0.32, "formation_energy_eV_per_atom": -0.015, "structure_is_from": "Alexandria"}, {"formula": "FePd6Pt2", "space_group": "P4_2/mnm", "share_of_atoms": 0.12, "formation_energy_eV_per_atom": -0.135, "structure_is_by_analogy": true}], "energy_above_that_mixture_meV_per_atom": 23}, "structure": {"cell": {"a": 3.876, "b": 7.87, "c": 11.717}, "sites": [["Fe", "2a", 0, 0, 0], ["Pd", "4h", 0, 0.2608, 0.5], ["Pd", "8l", 0, 0.2451, 0.1659], ["Pt", "2d", 0.5, 0, 0.5], ["Pt", "4i", 0, 0, 0.3381], ["Pt", "4j", 0.5, 0, 0.1645]], "relaxed_in": "r²SCAN", "before_relaxation": {"source": "a calculated one from the Alexandria database", "space_group": "Immm", "cell": {"a": 3.919, "b": 7.914, "c": 11.806}, "sites": [["Fe", "2a", 0, 0, 0], ["Pd", "4h", 0, 0.2608, 0.5], ["Pd", "8l", 0, 0.245, 0.1658], ["Pt", "2d", 0.5, 0, 0.5], ["Pt", "4i", 0, 0, 0.3379], ["Pt", "4j", 0.5, 0, 0.1651]]}}, "run_times": {"relaxation_and_ground_state": ["The learned potential PET-OMat, first guess at the structure, which DFT may not use (12 atoms): 8 s on 4 vCPUs (Intel Xeon).", "r²SCAN single point, 2 runs (12 atoms): 32 s (48 k-points, spin-polarised) and 32 s (288 k-points, light settings) on 4 vCPUs (Intel Xeon).", "r²SCAN single point, 11 runs (spin-polarised): from 17 s (12 atoms, 288 k-points, light settings) to 4.3 min (48 atoms, 96 k-points, light settings) on 16 vCPUs, summing to 12 min.", "r²SCAN relaxation, 3 runs (spin-polarised): from 30 s (12 atoms, 288 k-points, 5 steps) to 94 s (48 atoms, 60 k-points, 4 steps) on 16 vCPUs, summing to 3.0 min.", "r²SCAN single point with band energies (12 atoms, 640 k-points, bands at 192 k-points, spin-polarised): 58 s on 16 vCPUs (Intel Xeon).", "r²SCAN single point with density of states (12 atoms, 128 k-points, 1,024-point k-mesh for the density of states, spin-polarised): 37 s on 16 vCPUs (Intel Xeon).", "r²SCAN+SOC single point with density of states (12 atoms, 128 k-points, 1,024-point k-mesh for the density of states): 1.8 min on 16 vCPUs (Intel Xeon).", "Together these used 5.1 vCPU-hours."]}}